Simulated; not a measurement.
{"formula": "Tl4AgPu3S8", "space_group": "R-3m", "property": "orbital make-up of the electronic states", "method": {"name": "r²SCAN+rVV10, with Löwdin's projections of the states", "program": "our DFT code", "known_error": "In our tests on 61 crystals, our DFT code and VASP agreed within 0.05 eV on a centre and 1 point on a share nine times in ten, but another choice of orbitals often changes a share by 10 to 60% of itself, and typically moves a centre by 0.1 eV, or by 0.3 for an early metal's d and 0.7 for a metal's p."}, "notes": ["Our DFT code projects the states on free atoms' orbitals, made orthogonal by Löwdin's method, and our own script averages over energy, so counts and shares are approximate.", "A shell's centre is the mean energy of the middle 80% of its filled states, over all its element's atoms, and its marks are the means around their 10% and 90% points. Its count includes its share of the bonds, so a formally empty shell has one too.", "Energies are from the Fermi level, and states are counted down to −12 eV, or −17 for Tl 6s, Tl 6p, Pu 6d and S 3p. A shell may have gaps between its marks, so its centre is a mean and needn't be a level. Weight in a distant band can pull a mark far out, and the centre too.", "In reality the 5f states of Pu are much changed by spin–orbit coupling and by correlation, which are left out, so their figures are only a rough guide.", "Densities of states are of both spins, and are converged to about 5%, except beside narrow peaks and in dips. Those at the Fermi level are averaged over about 0.1 eV, so beside a steep edge they take in its tail.", "The rest of the states lies in shells that aren't named, such as most elements' outer s, or in no orbital, as between the atoms. Most metals' empty p shells aren't projected on, so their neighbours' counts and shares take in part of that weight.", "The d shell of Pu is wide enough to take in part of the neighbours' states, so its weight in the filled states and at the Fermi level can be too high.", "These states are calculated without spin–orbit coupling, which would split Tl 6p.", "The remaining notes are on the crystal's structure and ground state.", "A partly filled 5f shell has several states in r²SCAN, and a calculation can end in one that is up to 0.1 eV per atom above the lowest, with another gap and another ranking of the magnetic orders.", "r²SCAN puts the filled 5f levels of plutonium too high and the empty ones too low, which can close a gap, and then makes its magnetic order unreliable.", "r²SCAN+rVV10 can give a metal moments that are too large, or that the real one lacks, and can choose the wrong order."], "caution": "The crystal's structure or ground state is in some doubt; see the notes after the results.", "structure": {"cell": {"a": 8.002, "c": 22.145}, "sites": [["Tl", "3a", 0, 0, 0], ["Tl", "9e", 0.5, 0, 0], ["Ag", "3b", 0, 0, 0.5], ["Pu", "9d", 0.5, 0, 0.5], ["S", "6c", 0, 0, 0.2348], ["S", "18h", 0.1627, 0.8373, 0.1]], "relaxed_in": "r²SCAN+rVV10", "starting_structure": "a calculated one from the Alexandria database"}, "values": {"filled_shells": {"Tl 6s": {"electrons_per_atom": 1.9, "centre_eV": -4.64, "lower_mark_eV": -6.4, "upper_mark_eV": -1.4}, "Tl 6p": {"electrons_per_atom": 0.9, "centre_eV": null, "lower_mark_eV": null, "upper_mark_eV": -1.6}, "Ag 4d": {"electrons_per_atom": 9.8, "centre_eV": -3.26, "lower_mark_eV": -4.0, "upper_mark_eV": -1.5}, "Pu 6d": {"electrons_per_atom": 2.2, "centre_eV": null, "lower_mark_eV": null, "upper_mark_eV": -1.8}, "Pu 5f": {"electrons_per_atom": 5.1, "centre_eV": -1.5, "lower_mark_eV": -2.7, "upper_mark_eV": -0.5}, "S 3p": {"electrons_per_atom": 4.5, "centre_eV": -2.77, "lower_mark_eV": -4.6, "upper_mark_eV": -1.1}}, "states_at_the_fermi_level_per_eV_per_atom": 0.56, "mean_states_per_eV_per_atom_in_ranges_from_the_fermi_level": {"−1.5 to 0 eV": 0.71, "−0.3 to 0 eV": 0.32, "0 to 0.3 eV": 0.5, "0 to 1.5 eV": 0.33}, "shares_at_the_fermi_level_percent": {"Pu 5f": 88, "S 3p": 6, "Pu 6d": 1, "Tl 6s": 1, "Ag 4d": 1, "Tl 6p": 1, "the rest": 1}, "states_at_the_fermi_level_per_eV_per_atom_of_its_element": {"Tl 6s": 0.026, "Tl 6p": 0.017, "Ag 4d": 0.1, "Pu 6d": 0.04, "Pu 5f": 2.63, "S 3p": 0.07}}, "ground_state": {"method": "r²SCAN+rVV10", "program": "our DFT code", "energy_above_hull_meV_per_atom": 41, "magnetic_order": "ferromagnetic", "kind_of_order_is_decided_in_this_method": false}, "notes_on_the_results": {"notes": ["Part of Tl 6p lies far down, among the s bands, which pull its lower mark down to −12.5 eV, and can pull its centre too, which comes out at −4.76 eV, so neither is given as a value.", "Part of Pu 6d lies far down, among the s bands, which pull its lower mark down to −12.7 eV, and can pull its centre too, which comes out at −5.15 eV, so neither is given as a value.", "Within 1.5 eV of the Fermi level the density of states, per eV and atom and averaged over about 0.1 eV, is highest (1.35) at −1.40 eV. Within 1.5 eV of the Fermi level it is lowest (0.012) at +1.30 eV.", "The remaining notes are on the crystal's structure and ground state.", "The ground state's moments on plutonium are the spins alone, without the orbital moments that spin–orbit coupling brings. The real moments on plutonium, and their order, may be quite different, or they may vanish.", "The magnetic order is undecided, since the lowest states are too close to rank with confidence.", "Spin–orbit coupling takes the ground state's density of states at the Fermi level from 0.56 to 0.71 per eV per atom. So large a change may come from a sharp peak, and is then unreliable."]}, "run_times": {"this_property": ["Our DFT code, r²SCAN+rVV10 single point with density of states (16 atoms, 6×6×6 k-mesh, 10×10×10 k-mesh for the density of states, spin-polarised): 13 min on 16 vCPUs (Intel Xeon)."]}}